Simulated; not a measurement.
{"formula": "CuH", "space_group": "P6_3mc", "property": "effective masses", "method": {"name": "r²SCAN without spin–orbit coupling or phonons, as the bare bands' conductivity masses, averaged over each edge's carriers at 300 K", "program": "The DFT code and BoltzTraP2 26.3.1"}, "notes": ["A carrier's mass is the harmonic mean over directions.", "The distance to the next band is the least at one k-point, among the states within 0.1 eV of the edge.", "Coordinates of k are in the reciprocal axes of the conventional cell."], "caution": "Some of these results are doubtful; see the notes after them.", "values": {"electron_mass_mₑ": 0.42, "electron_masses_by_direction_mₑ": {"in the ab plane": 2.8, "along c": 0.15}, "electron_density_of_states_mass_mₑ": 1.1, "effective_density_of_conduction_states_at_300_K_per_cm3": 2.9e+19, "conduction_bottom_at": "Γ", "distance_to_the_next_conduction_band_eV": "over 5", "hole_mass_mₑ": 0.51, "hole_masses_by_direction_mₑ": {"in the ab plane": 0.61, "along c": 0.39}, "hole_density_of_states_mass_mₑ": 1.8, "effective_density_of_valence_states_at_300_K_per_cm3": 5.9e+19, "valence_top_at": "near k = (0.24, 0.24, 0)", "distance_to_the_next_valence_band_eV": 1.66}, "structure": {"cell": {"a": 2.83, "c": 4.539}, "sites": [["Cu", "2b", "1/3", "2/3", 0], ["H", "2b", "1/3", "2/3", 0.3802]], "relaxed_in": "r²SCAN", "starting_structure": "a measured one from the Crystallography Open Database"}, "ground_state": {"method": "r²SCAN", "program": "dft", "energy_above_hull_meV_per_atom": 116, "magnetic_order": "none"}, "notes_on_the_results": {"notes": ["Electrons, whose edge lies at Γ: 2.76 mₑ in the ab plane and 0.15 along c, with a harmonic mean of 0.42. Their density-of-states mass, with all bands and valleys, is 1.10 mₑ. At the edge's own wavevector, the next band lies 9.27 eV higher. Among the states within 0.1 eV of the edge, that vertical distance falls to about 8.68 eV.", "The gap of these bands, 0.74 eV, is well under HSE06's with spin–orbit coupling, 1.46, so a light band's mass is probably too light.", "The remaining notes are on the crystal's structure and ground state.", "Its volume ends 6% smaller than in the measured structure from which it began, which is beyond the usual error.", "Learned potentials relaxed some other structures of this formula and put them higher, and DFT didn't calculate them, so one may still be lower.", "At its size, the gap in r²SCAN is typically 20 to 40% too narrow, by our tests, and can be under half the real one."], "on_the_method": {"known_error": "These bands' gap is far from HSE06's, which our tests don't cover, and a light band's mass can then be off by a factor of two or more."}}, "run_times": {"this_property": ["r²SCAN single point with band energies, 6 runs (4 atoms, 847 k-points): from 6 s (bands at 1 k-point) to 8 s (bands at 320 k-points) on 4 vCPUs (AMD EPYC), summing to 43 s.", "BoltzTraP2, band interpolation and Boltzmann transport (4 atoms, 2 bands, 623 irreducible k-points): 22 s on 4 vCPUs (Intel Xeon).", "Together these used 4.3 vCPU-minutes."]}}